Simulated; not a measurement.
{"formula": "TlCr3O8", "space_group": "C2/m", "property": "altermagnetism and spin splitting", "method": {"name": "r²SCAN+U (U = 1 eV on Cr)", "program": "dft", "known_error": "Its classing of a given order agreed with a second analysis for all 137 antiferromagnets in our tests, so it is as sure as the calculated order and structure."}, "notes": ["These values belong to the calculated collinear order, which may well not be the real one, and another order would have others.", "In the calculated order, spins are opposed in half of the Cr1–Cr1 pairs at 5.10 Å and in all at 5.46 Å. An element's sites are numbered as they come in the structure. The real crystal's pattern can be another.", "The values leave out spin–orbit coupling.", "The remaining notes are on the crystal's structure and ground state.", "In our tests on oxides, the gap in r²SCAN with a U missed measured ones by 0.5 eV on average, and was about as often too wide as too narrow.", "r²SCAN+U can choose the wrong magnetic order, or give one to a crystal that really has none."], "values": {"is_altermagnet": false, "largest_spin_moment_within_a_sphere_μB": 2.3}, "structure": {"cell": {"a": 8.621, "b": 5.455, "c": 7.803, "beta": 95.6}, "sites": [["Tl", "2a", 0, 0, 0], ["Cr", "2c", 0, 0, 0.5], ["Cr", "4i", 0.3749, 0, 0.7005], ["O", "4i", 0.2243, 0, 0.5558], ["O", "4i", 0.3235, 0, 0.892], ["O", "8j", 0.0182, 0.249, 0.3228]], "relaxed_in": "r²SCAN+U (U = 1 eV on Cr)", "starting_structure": "a calculated one from the Materials Project"}, "ground_state": {"method": "r²SCAN+U", "program": "dft", "energy_above_hull_meV_per_atom": 0, "magnetic_order": "antiferromagnetic"}, "notes_on_the_results": {"notes": ["It isn't an altermagnet, since a translation takes one spin's atoms to the other's, which makes the two spins' bands the same at every k-point. None of the orders that were searched is one."]}}